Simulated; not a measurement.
{"formula": "Rb2PdBr3Cl", "space_group": "Amm2", "property": "electric field gradients and quadrupole couplings", "method": {"name": "r²SCAN+rVV10", "program": "dft", "known_error": "In our tests on 74 crystals, 83 quadrupole couplings of various elements lay typically 10% from the measured ones, and within 25% four times in five, though small ones can be far off."}, "notes": ["The gradients are for atoms at rest. Vzz is the tensor's principal value of largest size. A coupling is the size of eQVzz/h, for the isotope's tabulated quadrupole moment Q (Stone, IAEA, INDC(NDS)-0833, 2021). A site's number counts its element's sites in the structure's order.", "The remaining notes are on the crystal's structure and ground state.", "In our tests on compounds of Rh, Ir, Pd, Pt or Au with oxygen or a halogen, the gap in r²SCAN+rVV10 was typically 30 to 50% narrower than HSE06's, which may itself be too wide."], "structure": {"cell": {"a": 4.406, "b": 10.229, "c": 10.753}, "sites": [["Rb", "4d", 0, 0.2395, 0], ["Pd", "2b", 0.5, 0, 0.2503], ["Br", "2b", 0.5, 0, 0.4773], ["Br", "4e", 0.5, 0.2404, 0.2501], ["Cl", "2b", 0.5, 0, 0.0329]], "relaxed_in": "r²SCAN+rVV10", "starting_structure": "a calculated one from the Open Quantum Materials Database"}, "values": {"sites": {"Rb": {"Vzz_1e21_V_per_m2": 1.51, "asymmetry": 0.73, "isotope": "87Rb", "quadrupole_coupling_size_MHz": 4.87, "highest_NQR_line_MHz": 2.64}, "Pd": {"Vzz_1e21_V_per_m2": null}, "Br1": {"Vzz_1e21_V_per_m2": 38.8, "asymmetry": 0.15, "isotope": "79Br", "quadrupole_coupling_size_MHz": 290, "highest_NQR_line_MHz": 145}, "Br2": {"Vzz_1e21_V_per_m2": 37.3, "asymmetry": 0.14, "isotope": "79Br", "quadrupole_coupling_size_MHz": 278, "highest_NQR_line_MHz": 140}, "Cl": {"Vzz_1e21_V_per_m2": 16.5, "asymmetry": 0.19, "Vzz_axis": "along c (towards a neighbouring Pd)", "isotope": "35Cl", "quadrupole_coupling_size_MHz": 32.7, "highest_NQR_line_MHz": 16.4}}}, "ground_state": {"method": "r²SCAN+rVV10", "program": "dft", "energy_above_hull_meV_per_atom": 1, "magnetic_order": "none"}, "notes_on_the_results": {"notes": ["In 10²¹ V/m², Vzz comes out as −18.4 (asymmetry 0.00) at Pd. That isn't given as a value, since it's what is left of large parts that cancel, on which our codes have disagreed.", "By Löwdin's projections, Cl's p orbital along the axis of Vzz holds 1.67 electrons, and the two across it 1.96 each on average. These counts move charge from anions to cations, so they compare only between sites with like neighbours, and to about 0.03 electron. In our tests such counts followed large changes of a gradient, but not always those of about 10%."]}, "run_times": {"this_property": ["r²SCAN+rVV10 single point with electric field gradients (7 atoms, 168 k-points): 25 s on 4 vCPUs (Intel Xeon).", "r²SCAN+rVV10 single point (7 atoms, 168 k-points): 28 s on 4 vCPUs (Intel Xeon).", "Together these used 3.5 vCPU-minutes."]}}